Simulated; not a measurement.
{"material": "Ga(010) on BaO-ended BaZrO₃(001) (cubic perovskite structure)", "family": "metal films on oxides and halides", "design": {"metal": "Ga(010)", "substrate": "BaZrO3(001):BaO"}, "interface": "Ga(010) on BaO-ended BaZrO₃(001) (cubic perovskite structure)", "metal_structure": "α-gallium", "model": "A clean film on a clean face, at 0 K. It is strained to a common cell with at least six of its atoms to a layer, and never to a smaller one or a multiple of that, even where the two lattices match, so it usually meets the face at many different sites. The work of adhesion is the work to part them, or twice the metal's surface energy if that is less. The contact angle follows from it by the Young–Dupré equation.", "method": "r²SCAN+rVV10 with PAW at 450 eV, in the DFT code. The learned potential PET-MAD searched for the face's reconstruction and the film's placing, and DFT relaxed the lowest that it found, with the ceramic's lower half held and the film's outer layers rigid. There is no dipole correction. Each material's crystal and surface energy, and an insulator's band edges, were calculated once beforehand, and aren't among this design's timed runs.", "check_against_measurements": {"summary": "The work of adhesion was compared with published wetting, mostly read at second hand (Harding 1970, Ogino 1973, Li 1992, Gladkikh 2015, and others). Nearly all is of liquid drops, whose works were divided by 0.78, the median ratio of the liquids' measured tensions to the calculated surface energies. On 46 pairs, changes were 0.73 J/m² off, against 0.84 for predicting none, but changes of substrate alone were no better than predicting none, and Fe, Co and Ni on silica came out about 1 J/m² too low. So the least change is supported only for a change of metal. A single contact angle, fitted to all pairs, does better, at 0.60. Pairs that reacted in the laboratory were left out, though some are allowed here, such as Ti on MgO. The angle was not scored, and the height and the barrier are unchecked. Three pairs that were found later, on Y₂O₃ and BaTiO₃, were missed by 0.4 to 0.6 J/m², and leave those figures nearly as they are. Only 16 of the listed crystals were compared, so the rest are unchecked, as are films of Sb, Bi and compounds.", "properties": {"work of adhesion": {"bar": "missed, with an error in a change of 0.73 J/m² where at most 0.45 was allowed, and 73% of signs right where 80% were needed", "least_change_taken_as_resolved": "0.8 J/m²"}}, "failed": {"a work of adhesion's change between two substrates": "an error in a change of 0.68 J/m², against a bar of 0.45 and 0.60 for predicting no change"}}, "known_limit": "The work to part is the strained film's, while the metal's surface energy is the unstrained one. The contact angle, the cap on the work of adhesion and any interface energy therefore mix the two, and may be biased where the strain changes the film's area by over 5%, as it does in this cell. The size of that bias wasn't calculated.", "warnings": ["A barrier below about 1 eV may be no barrier at all, since r²SCAN's Fermi level stops near its own conduction edge, which lies up to 0.8 eV below HSE06's."], "caution": "Some of these results are doubtful; see the notes after them.", "work_of_adhesion_J_per_m2": 1.19, "work_to_part_J_per_m2": 1.19, "work_to_part_before_sides_relax_J_per_m2": 1.53, "work_to_part_by_PET_MAD_J_per_m2": 0.98, "given_back_as_sides_relax_J_per_m2": {"film": 0.27, "ceramic": 0.07}, "contact_angle_degrees": 96, "metal_surface_energy_J_per_m2": 1.32, "ceramic_surface_energy_mean_of_both_faces_J_per_m2": 1.36, "first_layer_above_highest_ceramic_atom_angstrom": 2.34, "first_layer_to_nearest_ceramic_atom": {"Ga–Ba": {"least_angstrom": 3.33, "mean_angstrom": 3.49, "film_atoms": 8, "film_atoms_near_the_least": 8, "near_means_within_angstrom": 0.35}, "Ga–O": {"least_angstrom": 1.94, "mean_angstrom": 2.63, "film_atoms": 8, "film_atoms_near_the_least": 5, "near_means_within_angstrom": 0.35}, "Ga–Zr": {"least_angstrom": 4.02, "mean_angstrom": 4.61, "film_atoms": 8, "film_atoms_near_the_least": 5, "near_means_within_angstrom": 0.35}}, "in_the_top_angstrom_of_a_cell_of_the_bare_face": "1 O and 1 Ba", "area_angstrom2": 87.9, "film_principal_strains": [0.051, 0.044], "angle_as_laid_between_film_shortest_in_plane_bond_and_face_shortest_repeat_degrees": 6.9, "k_mesh": [3, 3, 1], "electron_barrier_with_HSE06_edges_eV": 0.72, "ceramic_HSE06_gap_on_its_mesh_eV": 4.71, "barrier_range_over_the_middle_atoms_eV": 0.77, "barrier_definition": "The bulk's HSE06 conduction edge, lined up on the electrostatic potential at the slab's middle atoms, less the slab's r²SCAN+rVV10 Fermi level. The range is the span of those atoms' line-ups. That span is between single sites of a thin, relaxed slab, and isn't the mean's error. In 173 test designs the innermost atoms alone moved the mean by at most about 0.25 eV.", "bulk_HSE06_and_r2SCAN_edges_seconds_on_16_CPUs": 10, "crystals": ["Ga is indexed in Cmce, with a = 4.461 Å, b = 7.564 Å, c = 4.491 Å, as DFT relaxed it."], "structure_relaxed_by_PET_MAD": {"cell_angstrom": [[4.193, 8.387, 0.0], [-8.387, 4.193, 0.0], [0.0, 0.0, 28.053]], "elements": ["Ba", "Ba", "Ba", "Ba", "Ba", "O", "O", "O", "O", "O", "Zr", "Zr", "Zr", "Zr", "Zr", "O", "O", "O", "O", "O", "O", "O", "O", "O", "O", "Ba", "Ba", "Ba", "Ba", "Ba", "O", "O", "O", "O", "O", "Zr", "Zr", "Zr", "Zr", "Zr", "O", "O", "O", "O", "O", "O", "O", "O", "O", "O", "Ga", "Ga", "Ga", "Ga", "Ga", "Ga", "Ga", "Ga", "Ga", "Ga", "Ga", "Ga", "Ga", "Ga", "Ga", "Ga", "Ga", "Ga", "Ga", "Ga", "Ga", "Ga", "Ga", "Ga", "Ga", "Ga", "Ga", "Ga", "Ga", "Ga", "Ga", "Ga", "Ga", "Ga", "Ga", "Ga", "Ga", "Ga", "Ga", "Ga", "Ga", "Ga", "Ga", "Ga", "Ga", "Ga", "Ga", "Ga"], "positions_angstrom": [[-4.198, 4.166, 11.558], [-4.181, 8.414, 11.689], [0.009, 0.03, 11.648], [0.034, 4.188, 11.653], [-0.05, 8.408, 11.679], [-2.047, 2.092, 11.714], [-2.143, 6.248, 11.723], [-2.1, 10.522, 11.71], [-6.269, 6.222, 11.723], [2.047, 6.3, 11.723], [-2.089, 2.089, 9.597], [-2.099, 6.286, 9.61], [-2.108, 10.484, 9.593], [-6.282, 6.292, 9.601], [2.087, 6.298, 9.615], [-4.194, 2.074, 9.657], [-4.194, 6.286, 9.626], [-4.199, 10.477, 9.664], [0.008, 2.094, 9.639], [-0.008, 6.292, 9.652], [-2.099, 4.186, 9.637], [-2.101, 8.385, 9.675], [-6.289, 4.188, 9.612], [2.102, 4.191, 9.675], [2.1, 8.386, 9.642], [-4.193, 4.193, 7.491], [-4.193, 8.387, 7.491], [0.0, 0.0, 7.491], [0.0, 4.193, 7.491], [0.0, 8.387, 7.491], [-2.097, 2.097, 7.491], [-2.097, 6.29, 7.491], [-2.097, 10.483, 7.491], [-6.29, 6.29, 7.491], [2.097, 6.29, 7.491], [-2.096, 2.097, 5.516], [-2.096, 6.29, 5.516], [-2.096, 10.483, 5.516], [-6.29, 6.29, 5.516], [2.097, 6.29, 5.516], [-0.0, 10.483, 5.502], [-4.194, 6.29, 5.502], [-4.194, 10.483, 5.502], [-0.0, 2.097, 5.502], [-0.0, 6.29, 5.502], [-2.097, 4.193, 5.5], [-2.097, 8.386, 5.5], [-6.29, 4.193, 5.5], [2.096, 4.193, 5.5], [2.096, 8.386, 5.5], [-1.897, 14.644, 13.656], [-6.277, 14.728, 13.636], [-6.43, 10.649, 13.662], [-10.235, 12.622, 14.758], [-5.454, 12.575, 15.044], [-10.53, 14.807, 13.633], [-1.992, 16.797, 14.833], [-6.365, 18.654, 13.666], [0.019, 13.301, 14.799], [-4.189, 15.127, 14.878], [-4.198, 10.116, 15.111], [-7.852, 12.044, 15.759], [-2.718, 12.642, 14.973], [-8.331, 14.866, 14.921], [0.469, 15.538, 15.926], [-4.401, 17.959, 15.042], [-3.478, 12.357, 17.346], [-7.671, 14.453, 17.346], [-1.381, 16.55, 17.346], [-5.574, 18.646, 17.346], [-3.813, 15.145, 17.346], [-8.006, 17.242, 17.346], [-5.91, 10.952, 17.346], [-10.103, 13.048, 17.346], [-1.381, 11.308, 18.771], [-5.574, 13.405, 18.771], [0.716, 15.502, 18.771], [-3.478, 17.598, 18.771], [-1.716, 14.097, 18.771], [-5.91, 16.193, 18.771], [-3.813, 9.903, 18.771], [-8.006, 12.0, 18.771], [-2.43, 14.453, 21.128], [-6.623, 16.55, 21.128], [-4.526, 10.26, 21.128], [-8.719, 12.356, 21.128], [-4.861, 13.048, 21.128], [-9.055, 15.145, 21.128], [-2.765, 17.242, 21.128], [-6.958, 19.338, 21.128], [-0.333, 13.405, 22.553], [-4.526, 15.502, 22.553], [-2.43, 9.212, 22.553], [-6.623, 11.308, 22.553], [-2.765, 12.0, 22.553], [-6.958, 14.097, 22.553], [-0.668, 16.193, 22.553], [-4.861, 18.29, 22.553]]}, "structure_relaxed_by_DFT": {"cell_angstrom": [[4.193, 8.387, 0.0], [-8.387, 4.193, 0.0], [0.0, 0.0, 28.053]], "elements": ["Ba", "Ba", "Ba", "Ba", "Ba", "O", "O", "O", "O", "O", "Zr", "Zr", "Zr", "Zr", "Zr", "O", "O", "O", "O", "O", "O", "O", "O", "O", "O", "Ba", "Ba", "Ba", "Ba", "Ba", "O", "O", "O", "O", "O", "Zr", "Zr", "Zr", "Zr", "Zr", "O", "O", "O", "O", "O", "O", "O", "O", "O", "O", "Ga", "Ga", "Ga", "Ga", "Ga", "Ga", "Ga", "Ga", "Ga", "Ga", "Ga", "Ga", "Ga", "Ga", "Ga", "Ga", "Ga", "Ga", "Ga", "Ga", "Ga", "Ga", "Ga", "Ga", "Ga", "Ga", "Ga", "Ga", "Ga", "Ga", "Ga", "Ga", "Ga", "Ga", "Ga", "Ga", "Ga", "Ga", "Ga", "Ga", "Ga", "Ga", "Ga", "Ga", "Ga", "Ga", "Ga", "Ga"], "positions_angstrom": [[-4.202, 4.169, 11.558], [-4.171, 8.396, 11.71], [-0.007, 0.024, 11.63], [0.035, 4.183, 11.645], [-0.022, 8.4, 11.718], [-2.041, 2.074, 11.694], [-2.14, 6.239, 11.688], [-2.139, 10.526, 11.699], [-6.28, 6.235, 11.688], [2.113, 6.265, 11.691], [-2.09, 2.087, 9.609], [-2.094, 6.287, 9.623], [-2.108, 10.478, 9.612], [-6.281, 6.291, 9.607], [2.095, 6.289, 9.621], [-4.194, 2.078, 9.65], [-4.192, 6.287, 9.602], [-4.194, 10.473, 9.617], [0.006, 2.087, 9.61], [-0.0, 6.289, 9.638], [-2.098, 4.181, 9.612], [-2.092, 8.383, 9.657], [-6.283, 4.186, 9.592], [2.095, 4.186, 9.631], [2.1, 8.381, 9.621], [-4.193, 4.193, 7.491], [-4.193, 8.387, 7.491], [0.0, 0.0, 7.491], [0.0, 4.193, 7.491], [0.0, 8.387, 7.491], [-2.097, 2.097, 7.491], [-2.097, 6.29, 7.491], [-2.097, 10.483, 7.491], [-6.29, 6.29, 7.491], [2.097, 6.29, 7.491], [-2.096, 2.097, 5.516], [-2.096, 6.29, 5.516], [-2.096, 10.483, 5.516], [-6.29, 6.29, 5.516], [2.097, 6.29, 5.516], [-0.0, 10.483, 5.502], [-4.194, 6.29, 5.502], [-4.194, 10.483, 5.502], [-0.0, 2.097, 5.502], [-0.0, 6.29, 5.502], [-2.097, 4.193, 5.5], [-2.097, 8.386, 5.5], [-6.29, 4.193, 5.5], [2.096, 4.193, 5.5], [2.096, 8.386, 5.5], [-1.962, 14.649, 13.63], [-6.279, 14.749, 13.634], [-6.375, 10.611, 13.647], [-10.243, 12.614, 14.685], [-5.584, 12.631, 14.993], [-10.519, 14.833, 13.642], [-1.942, 16.788, 14.82], [-6.342, 18.65, 13.646], [-0.018, 13.446, 14.769], [-4.205, 15.246, 14.87], [-4.191, 10.165, 15.226], [-7.938, 12.106, 15.806], [-2.827, 12.693, 14.917], [-8.335, 15.085, 14.918], [0.478, 15.627, 15.9], [-4.34, 18.042, 14.988], [-3.471, 12.372, 17.319], [-7.664, 14.469, 17.319], [-1.374, 16.566, 17.319], [-5.568, 18.662, 17.319], [-3.806, 15.161, 17.319], [-8.0, 17.257, 17.319], [-5.903, 10.968, 17.319], [-10.096, 13.064, 17.319], [-1.374, 11.324, 18.744], [-5.568, 13.421, 18.744], [0.722, 15.517, 18.744], [-3.471, 17.614, 18.744], [-1.71, 14.112, 18.744], [-5.903, 16.209, 18.744], [-3.806, 9.919, 18.744], [-8.0, 12.016, 18.744], [-2.423, 14.469, 21.101], [-6.616, 16.566, 21.101], [-4.519, 10.276, 21.101], [-8.712, 12.372, 21.101], [-4.854, 13.064, 21.101], [-9.048, 15.161, 21.101], [-2.758, 17.258, 21.101], [-6.951, 19.354, 21.101], [-0.326, 13.421, 22.526], [-4.519, 15.517, 22.526], [-2.423, 9.227, 22.526], [-6.616, 11.324, 22.526], [-2.758, 12.016, 22.526], [-6.951, 14.112, 22.526], [-0.661, 16.209, 22.526], [-4.854, 18.306, 22.526]]}, "notes_on_the_results": {"warnings": ["The first layer's atoms have moved sideways against one another by 1.2 Å in rms, so that layer has turned or rearranged under the rest of the film, and the results are for that structure. In PET-MAD this placing takes 0.98 J/m² to part, against a median of 0.91 for all 16.", "In every placing that PET-MAD tried, some atom left its layer, so this interface is not abrupt.", "Ga(010) is a costly face of α-Ga (1.32 J/m², against 0.75 for (100) by the same method), so it overstates how strongly gallium can hold."]}, "run_times": ["search of a film's placings with PET-MAD (98 atoms): 86 s on 16 vCPUs (Intel Xeon).", "r²SCAN+rVV10 relaxation of a slab, 5 runs (48 to 98 atoms): 52 to 1,337 s each on 16 vCPUs (AMD EPYC, Intel Xeon).", "r²SCAN+rVV10 levels of a slab (98 atoms): 60 s on 16 vCPUs (AMD EPYC)."]}